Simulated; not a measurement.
{"formula": "BaH4I2O10·2H2O", "space_group": "C2/c", "property": "refractive index and optical absorption", "method": {"name": "r²SCAN by independent particles, moved to HSE06's gap, without excitons, local fields, phonons or spin–orbit coupling", "program": "dft", "known_error": "In our tests on 54 crystals with direct gaps over 1.2 eV, it missed the refractive index measured below the gap by 3% on average, while Abbe numbers were about a quarter too high, and absorption near the edge was often only half the measured."}, "notes": ["If p, d or f levels of I form a band edge, spin–orbit coupling mixes them, which can brighten a weak or forbidden transition, though not one that parity forbids, and can shrink the spread between polarisations.", "The remaining notes are on the crystal's structure and ground state.", "The gap in r²SCAN is typically 20 to 30% too narrow, by our tests."], "values": {"refractive_index_at_long_wavelengths": 1.75, "electronic_permittivity": 3.05, "refractive_index_at_589_nm": 1.77, "refractive_index_at_589_nm_by_polarisation": {"at 35° from a": 1.74, "along b": 1.79, "at 40° from c": 1.8}, "birefringence_at_long_wavelengths": 0.055, "birefringence_at_589_nm": 0.058, "abbe_number": 38, "onset_of_direct_absorption_at_1_per_μm_eV": 4.64, "onset_above_band_gap_eV": 0.49, "onset_of_direct_absorption_at_10_per_μm_eV": 5.13, "direct_absorption_at_589_nm_per_μm": 0, "efficiency_of_an_ideal_solar_cell_0.5_μm_thick_by_direct_absorption_percent": 0.0}, "structure": {"cell": {"a": 12.757, "b": 7.978, "c": 9.471, "beta": 94.37}, "sites": [["Ba", "4e", 0, 0.063, 0.25], ["H", "8f", 0.0075, 0.284, 0.9641], ["H", "8f", 0.1181, 0.1995, 0.9959], ["H", "8f", 0.1241, 0.502, 0.6042], ["H", "8f", 0.1985, 0.2544, 0.7822], ["I", "8f", 0.2141, 0.3959, 0.3965], ["O", "8f", 0.044, 0.1767, 0.9721], ["O", "8f", 0.1025, 0.44, 0.515], ["O", "8f", 0.1192, 0.3761, 0.2473], ["O", "8f", 0.171, 0.1666, 0.7135], ["O", "8f", 0.1915, 0.1511, 0.4328], ["O", "8f", 0.244, 0.1106, 0.1047]], "relaxed_in": "r²SCAN", "starting_structure": "a calculated one from the Materials Project"}, "ground_state": {"method": "r²SCAN", "program": "dft", "energy_above_hull_meV_per_atom": 48, "magnetic_order": "none"}, "notes_on_the_results": {"notes": ["Every transition is moved up by 1.21 eV, which makes the least direct gap 4.15 eV, as in HSE06. That is also its band gap.", "The transition across r²SCAN's least direct gap, at Γ, is weak: its Kane energy 2|p|²/m is 0.04 eV, as a mean over polarisations. That is summed over the 2 transitions within about 0.03 eV of the lowest. The first transition at that point whose mean Kane energy is 1 eV or more lies 0.72 eV higher.", "Direct absorption that is under 1 per μm, but can still matter in a thick piece, begins at the least direct gap of 4.15 eV.", "Some polarisation reaches 1 per μm at 4.57 eV, and at 4.71 eV all of them do, a spread of 0.15 eV. The first polarisation lies at 32° from a and the last at 47° from c, 80° apart.", "Up to 11 eV, the mean ε₂, smoothed by 0.1 eV, has peaks of 2.3 at 5.7 eV, 3.4 at 9.4 eV and 4.9 at 10.8 eV.", "The onsets share the error of HSE06's gap. In our tests on crystals other than halides to which it gave 4 to 6 eV, HSE06 missed 14 measured band gaps by 0.4 eV on average, nearly always too narrow, and 28 edges of absorption by as much, either way."]}, "run_times": {"this_property": ["HSE06 single point with band energies (46 atoms, 18 k-points, bands at 5 k-points): 36 s on 16 vCPUs (AMD EPYC).", "r²SCAN single point with independent-particle optics (46 atoms, 36 k-points, 249 bands, k·p interpolation between the k-points): 44 s on 16 vCPUs (AMD EPYC).", "r²SCAN single point with independent-particle optics (46 atoms, 36 k-points, 1 k-point for the optics, 76 empty bands): 21 s on 16 vCPUs (AMD EPYC).", "Together these used 27 vCPU-minutes."]}}